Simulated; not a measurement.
{"formula": "Ca6HfO8", "space_group": "Fm-3m", "property": "point defect", "of": {"defect": "interstitial H"}, "method": {"name": "r²SCAN supercell at one k-point, searched from several starting structures in PBEsol, corrected for its size, and set against HSE06's band edges", "program": "VASP 6.6.1, with our DFT code for the band edges and the permittivity, and pydefect 0.10.1 for the correction", "known_error": "Hydrogen's levels were 0.07 eV from measured ones on average in eight semiconductors, though in wide gaps it came out deep where a shallow state is also seen; formation energies were 0.5 eV off for Schottky and Frenkel pairs, nearly all in halides, and a like calculation of neutral oxygen vacancies was 0.8 eV off."}, "notes": ["Charges from +1 to −1 were calculated, in a supercell of 60 atoms whose images lie 9.5 Å apart. There, at one mean-value k-point, away from Γ, VASP relaxed eleven defect structures with PBEsol, and then, with r²SCAN, the best at each charge that the defect held. A relaxation stops, often at its first step in the second functional, once it is predicted to gain under 4 meV more in the first or 8 meV in the second, and that gain is counted. One that runs out of steps may have up to 50 meV left. The size correction (after Kumagai and Oba) uses a static permittivity of 12.4.", "Only its likeliest places were calculated, so a lower one may have been missed. Only the nearest neighbours are listed, so longer bonds may be left out. HSE06 often makes so wide a gap too narrow, by a few tenths of an eV or, in the widest, by over 2 eV, so levels may lie further from one edge or both than is given, and one just inside the true gap may be missed. The edges' error also passes into the formation energies of charged states, and of those with a shallow or localised carrier.", "The remaining notes are on the crystal's structure and ground state.", "The gap in r²SCAN is typically 20 to 30% too narrow, by our tests."], "structure": {"cell": {"a": 9.529}, "sites": [["Ca", "24d", 0, 0.25, 0.25], ["Hf", "4a", 0, 0, 0], ["O", "8c", 0.25, 0.25, 0.25], ["O", "24e", 0.2202, 0, 0]], "relaxed_in": "r²SCAN", "starting_structure": "a calculated one from the Materials Project"}, "values": {"host_band_gap_eV": 5.85, "stable_charges": [1, -1], "transition_levels": [{"charges": "+1/-1", "above_valence_band_eV": 4.14, "below_conduction_band_eV": 1.7}], "formation_energy_with_fermi_level_at_valence_band_top_eV": {"+1": -2.0, "0": 2.98, "-1": 6.28}, "formation_energy_with_fermi_level_in_mid_gap_eV": 0.92, "growth_for_these_energies": {"favours_the_defect": "most", "chemical_potentials_from_elements_at_0_K_eV": {"H": -0.71}, "in_equilibrium_with": ["H₂ gas at 1000 K and 1 bar"]}}, "ground_state": {"method": "r²SCAN", "program": "our DFT code", "energy_above_hull_meV_per_atom": 12, "magnetic_order": "none"}, "notes_on_the_results": {"notes": ["Aligned by the mean electrostatic potential, HSE06's valence-band top lies 0.72 eV below r²SCAN's, and its conduction-band bottom 0.39 eV above r²SCAN's, whose gap is 4.73 eV with the supercell's settings. These values leave out spin–orbit coupling, which narrows the ground state's gap by 0.04 eV. Unless it is said below, a deep level stays put while those edges move, so its depth changes by that edge's shift.", "The level (+1/−1) takes more than one electron at once (negative U), and there the charge 0 lies 0.84 eV higher.", "At a charge of +1, it has 1 O at 0.96 Å. At a charge of −1, it has 3 Ca at 2.11 Å and 3 O at 2.38 Å.", "H₂ is taken as no richer than at 1000 K and 1 bar, and all else is at 0 K. Steam and hydrogen's other gaseous compounds are counted only as solids at 0 K, so in a crystal that hydrogen reduces easily the true formation energy is higher. With the Fermi level less than 2.00 eV above the valence-band top its energy is below zero, so it would form until it had pushed the Fermi level back."]}, "run_times": {"this_property": ["Our DFT code, r²SCAN single point (15 atoms, 4×4×4 k-mesh): 7 s on 4 vCPUs (AMD EPYC).", "Our DFT code, HSE06 single point (15 atoms, 3×3×3 k-mesh): 24 s on 16 vCPUs (AMD EPYC).", "Our DFT code, r²SCAN single point with band energies (15 atoms, 5×5×5 k-mesh, bands at 4 k-points): 7 s on 4 vCPUs (AMD EPYC).", "Our DFT code, r²SCAN DFPT Γ-point phonons, permittivity and Born charges with their ground state (15 atoms, 4×4×4 k-mesh, further k-points of its own for the field's response): 23 s on 16 vCPUs (AMD EPYC).", "pydefect, finite-size charge corrections, 11 runs: 2 to 3 s each on 4 vCPUs (AMD EPYC), summing to 26 s.", "Its runs, timed or not, include those on the perfect crystal, and any on an element, but not those behind its hull of competing phases."]}}